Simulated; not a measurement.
{"formula": "Rb2CaCdSb2", "space_group": "Ibam", "property": "refractive index and optical absorption", "method": {"name": "r²SCAN+rVV10 by independent particles, moved to HSE06's gap, without excitons, local fields, phonons or spin–orbit coupling", "program": "dft", "known_error": "In our tests on 54 crystals with direct gaps over 1.2 eV, it missed the refractive index measured below the gap by 3% on average, while Abbe numbers were about a quarter too high, and absorption near the edge was often only half the measured."}, "notes": ["If p, d or f levels of Sb form a band edge, spin–orbit coupling mixes them, which can brighten a weak or forbidden transition, though not one that parity forbids, and can shrink the spread between polarisations.", "The onsets share the error of HSE06's gap. In our tests on 150 semiconductors to which it gave 1 to 4 eV, HSE06 missed the measured gap by 0.3 eV on average, and was up to about 1 eV too narrow in ionic ones.", "Coordinates of k are in the reciprocal axes of the conventional cell.", "The remaining notes are on the crystal's structure and ground state.", "The gap in r²SCAN+rVV10 is typically 20 to 30% too narrow, by our tests.", "With spin–orbit coupling a gap in r²SCAN+rVV10 is usually too narrow, so it needn't be nearer the real one than the gap without."], "caution": "Some of these results are doubtful; see the notes after them.", "structure": {"cell": {"a": 7.166, "b": 16.825, "c": 7.303}, "sites": [["Rb", "8j", 0.2361, 0.3231, 0], ["Ca", "4a", 0, 0, 0.25], ["Cd", "4b", 0.5, 0, 0.25], ["Sb", "8j", 0.2358, 0.5988, 0]], "relaxed_in": "r²SCAN+rVV10", "starting_structure": "a calculated one from the Alexandria database"}, "values": {"refractive_index_at_long_wavelengths": 2.72, "electronic_permittivity": 7.41, "refractive_index_at_589_nm": 3.51, "refractive_index_at_589_nm_by_polarisation": {"along a": 3.57, "along b": 3.28, "along c": 3.67}, "birefringence_at_long_wavelengths": 0.186, "birefringence_at_589_nm": 0.391, "abbe_number": null, "onset_of_direct_absorption_at_1_per_μm_eV": 1.97, "onset_above_band_gap_eV": 0.24, "onset_of_direct_absorption_at_10_per_μm_eV": 2.3, "direct_absorption_at_589_nm_per_μm": 2.8, "efficiency_of_an_ideal_solar_cell_0.5_μm_thick_by_direct_absorption_percent": 20.3}, "ground_state": {"method": "r²SCAN+rVV10", "program": "dft", "energy_above_hull_meV_per_atom": 0, "magnetic_order": "none"}, "notes_on_the_results": {"notes": ["Every transition is moved up by 0.30 eV, which makes the least direct gap 1.78 eV, as in HSE06. The band gap in HSE06 is 1.73 eV, and without phonons nothing is absorbed between the two.", "The transition across r²SCAN+rVV10's least direct gap, at the zone-boundary point k = (0, 1, 0), is forbidden or nearly so: its Kane energy 2|p|²/m is under 0.01 eV. The first transition at that point whose mean Kane energy is 1 eV or more lies 0.78 eV higher.", "Some polarisation reaches 1 per μm at 1.92 eV, and at 2.16 eV all of them do, a spread of 0.24 eV. By axis, it is first reached at 1.98 eV along a, 2.16 eV along b and 1.92 eV along c.", "Up to 9 eV, the mean ε₂, smoothed by 0.1 eV, has a peak of 13 at 3.2 eV.", "Light of 589 nm lies above the direct gap, so the index there is the real part of a complex one, which we haven't tested and which can change fast with the wavelength. The mean index rises by 0.4996 from 656 to 486 nm, for an Abbe number of 5.0, which doesn't count, since the crystal absorbs at or near those wavelengths.", "Sunlight (AM1.5G) offers 21.7 mA/cm² above the band gap of 1.73 eV, of which a film 500 nm thick on a mirror, with no reflection at its front, absorbs 15.5 by direct transitions. With only the radiative loss of a perfect absorber with that gap, a film's efficiency would be 20.3%.", "Spin–orbit coupling, which is left out, narrows the least direct gap by 0.15 eV, and may move the onsets by as much. The absorption at 589 nm could then be much stronger."]}, "run_times": {"this_property": ["HSE06 single point with band energies (12 atoms, 32 k-points, bands at 5 k-points): 35 s on 16 vCPUs (Intel Xeon).", "r²SCAN+rVV10 single point with independent-particle optics (12 atoms, 36 k-points, 18-point k-mesh for the optics, 163 bands, k·p interpolation between the k-points): 2.8 min on 4 vCPUs (Intel Xeon).", "r²SCAN+rVV10 single point with independent-particle optics (12 atoms, 36 k-points, 1 k-point for the optics, 31 empty bands): 56 s on 4 vCPUs (Intel Xeon).", "Together these used 24 vCPU-minutes."]}}